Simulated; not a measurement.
{"reaction": "Bi(NiPr2)3 → Bi(NiPr2)2 + NiPr2", "what": "Loss of NiPr2 from tris(diisopropylamido)bismuth as a radical, in the gas", "ligands": {"NiPr2": "diisopropylamido"}, "about": "Each species is calculated as one uncharged molecule in vacuum, in its lowest form found, whatever its form in a real solid, liquid or vapour. Molecules are chosen to fill series, and some have never been made.", "series": ["Loss of NiPr2 from M(NiPr2)3 as a radical, in the gas", "Loss of X from BiX3 as a radical, in the gas", "Loss of NiPr2 from Bi(NiPr2)Z2 as a radical, in the gas"], "method": {"program": "The DFT code, in Gaussian basis sets, with all electrons and scalar relativity (X2C).", "structures": "Shapes, conformers and spins were searched with the learned potential OrbMol-v2. The lowest few of each spin were then relaxed in PBE0-D3(BJ), which also gave the harmonic vibrations. That used x2c-TZVPPall on C and H, and the energies' basis on other atoms.", "energies": "Single points on those structures, each with a search for lower electronic states, in x2c-TZVPPall (quadruple zeta from K on) with added diffuse functions, and with no counterpoise correction. Open shells are unrestricted, and so is a singlet where that lowers it. Each species has the spin that is lowest in ωB97M-V, which is the main method. ωB97M(2) is a double hybrid.", "thermal_terms": "An ideal gas at 1 bar, of rigid rotors with PBE0-D3(BJ)'s unscaled harmonic vibrations. The entropy of modes under about 100 cm⁻¹ is damped by Grimme's formula. Only one conformer counts, so entropies and free energies of floppy molecules are rough. All the methods share these terms, and the spin–orbit shift.", "charges_and_bond_orders": "Intrinsic charges and spin populations come from the DFT code's own form of intrinsic atomic orbitals, and bond orders are Wiberg–Mayer indices in similar orbitals.", "spin_orbit_coupling": "Its shift is that of self-consistent two-component PBE0, in a triple-zeta basis with spin–orbit core potentials on heavy atoms. A light degenerate radical has its first-order lowering instead, and a free F, Cl or Br atom has its hydride's shift plus that lowering (an atom's from the DFT code's built-in PBE atom)."}, "check_against_measurements": "This reaction counts as unchecked, as the check had too few cases like it. On 36 measured main-group bond enthalpies (nearly all to H, halogens or alkyls, and none of them to Ga or In), ωB97M-V is off by a mean of 10 kJ/mol (3.1%), and passes the marks that were set beforehand.", "check_of_the_search": "Of 139 random reactions that were searched again, with 2.5 times the effort and other random starts, 0 of 263 species and 2 of 32 saddles came out over 4 kJ/mol lower. The largest fall in a barrier was 41 kJ/mol (13%). The reaction enthalpies moved by a mean of 0.1 kJ/mol (0.04%). That leaves out 1 whose repeat hadn't ended.", "products_less_reactants": {"enthalpy_at_298_K_kJ_per_mol": {"ωB97M-V": 159.5, "PBE0-D3(BJ)": 150.1, "r²SCAN-D4": 131.7, "ωB97M(2)": 164.3}, "agreement": "The 4 values agree on its sign. They span 33 kJ/mol, or 20% of ωB97M-V's.", "its_parts_kJ_per_mol": {"ωB97M-V electronic energy": 181.0, "spin–orbit shift": -11.6, "PBE0-D3(BJ) zero-point energy": -11.9, "heating to 298 K": 2.0}, "PBE0-D3(BJ)_entropy_at_298_K_J_per_mol_K": 236, "ωB97M-V_Gibbs_energy_at_1_bar_kJ_per_mol": {"298 K": 89, "500 K": 42, "700 K": -5}, "D3(BJ)_dispersion's_part_of_PBE0's_value_kJ_per_mol": 49.8}, "the_broken_bond_in_PBE0-D3(BJ)": {"ligand": "NiPr2", "distances_Å": {"Bi–N": 2.154}, "bond_order": 0.81, "relaxed_force_constant_N_per_m": 205, "ligand's_intrinsic_charge_e": -0.36, "ligand's_Bader_charge_e": -0.5, "electronic_energy_to_part_the_unrelaxed_fragments_kJ_per_mol": 208, "their_relaxation_afterwards_kJ_per_mol": {"the rest": -11, "the ligand": -26}}, "ceilings_on_the_rate": {"method": "A rough ceiling, as no path was searched: the equilibrium constant, times the rate at which the two products would rejoin if every collision of hard spheres 5 Å across did so, and at most kT/h. A barrier to rejoining, a change of spin or the need to line up makes the real rate lower, perhaps by powers of ten. It's the forward rate alone, in the high-pressure limit, so a small molecule at a reactor's pressure can be far slower, and a surface far faster. The rates aren't checked against measurements, and an error of 10 kJ/mol changes one 8-fold at 300 °C. The methods share their entropies, whose error can be tenfold too, and isn't in the spread.", "200 °C": {"log10_of_the_rate_per_s": {"ωB97M-V": 4.3, "PBE0-D3(BJ)": 5.4, "r²SCAN-D4": 7.4, "ωB97M(2)": 3.8}, "spread_across_methods_in_powers_of_ten": 3.6, "in_ωB97M-V": {"set_by": "the products' parting", "ΔH_kJ_per_mol": 158, "log10_of_the_prefactor_of_exp(−ΔH/RT)_per_s": 21.7}}, "300 °C": {"log10_of_the_rate_per_s": {"ωB97M-V": 7.4, "PBE0-D3(BJ)": 8.2, "r²SCAN-D4": 9.9, "ωB97M(2)": 6.9}, "spread_across_methods_in_powers_of_ten": 3.0, "in_ωB97M-V": {"set_by": "the products' parting", "ΔH_kJ_per_mol": 156, "log10_of_the_prefactor_of_exp(−ΔH/RT)_per_s": 21.6}}, "400 °C": {"log10_of_the_rate_per_s": {"ωB97M-V": 9.4, "PBE0-D3(BJ)": 10.2, "r²SCAN-D4": 11.6, "ωB97M(2)": 9.1}, "spread_across_methods_in_powers_of_ten": 2.5, "in_ωB97M-V": {"set_by": "the products' parting", "ΔH_kJ_per_mol": 155, "log10_of_the_prefactor_of_exp(−ΔH/RT)_per_s": 21.5}}}, "species": [{"species": "Bi(NiPr2)3", "name": "tris(diisopropylamido)bismuth", "formula": "C18H42BiN3", "spin": "singlet", "starts_relaxed": {"by the learned potential": 52, "by DFT, until clearly higher": 2}, "in_PBE0-D3(BJ)": {"bonds_to_the_centre": [{"ligand": "NiPr2", "count": 2, "distances_Å": {"Bi–N": 2.143}, "bond_order": 0.82, "relaxed_force_constant_N_per_m": 214, "ligand's_intrinsic_charge_e": -0.35}, {"ligand": "NiPr2", "count": 1, "distances_Å": {"Bi–N": 2.154}, "bond_order": 0.81, "relaxed_force_constant_N_per_m": 205, "ligand's_intrinsic_charge_e": -0.36}], "angles_degrees": {"N–Bi–N": [95, 97, 98]}, "centre's_charge_e": {"intrinsic": 1.07, "Bader": 1.5}, "dipole_moment_D": 1.29, "highest_filled_level_eV": -5.31, "orbital_gap_eV": 4.97, "zero_point_energy_kJ_per_mol": 1532.3, "entropy_at_298_K_J_per_mol_K": 790, "strongest_harmonic_infrared_bands_[cm⁻¹,km/mol]": [[1226, 164], [3043, 219], [3105, 209], [3116, 170], [3125, 150]], "atoms_Å": "Bi 0.000 0.000 0.000; C 2.698 3.310 0.142; C 1.226 2.934 -0.015; C 0.354 4.168 0.211; N 0.861 1.790 0.805; C 0.725 2.005 2.238; C 1.415 0.913 3.048; C -0.725 2.161 2.699; H 2.921 3.600 1.172; H 2.953 4.158 -0.499; H 3.346 2.476 -0.122; H 1.066 2.616 -1.049; H 0.495 4.583 1.213; H 0.619 4.951 -0.503; H -0.703 3.936 0.085; H 1.242 2.942 2.473; H 2.479 0.868 2.819; H 0.987 -0.071 2.832; H 1.296 1.088 4.119; H -1.233 2.944 2.137; H -1.279 1.228 2.553; H -0.779 2.409 3.763; C 4.022 -0.037 -0.967; C 3.097 -0.458 0.177; C 3.865 -1.272 1.212; N 1.849 -1.077 -0.250; C 1.815 -2.521 -0.426; C 2.627 -3.000 -1.630; C 0.395 -3.051 -0.548; H 4.874 0.523 -0.571; H 3.498 0.611 -1.670; H 4.417 -0.886 -1.525; H 2.801 0.473 0.668; H 4.691 -0.677 1.607; H 3.222 -1.554 2.048; H 4.296 -2.183 0.791; H 2.245 -3.008 0.461; H 2.532 -4.083 -1.744; H 3.685 -2.774 -1.518; H 2.272 -2.524 -2.547; H -0.190 -2.880 0.359; H -0.132 -2.598 -1.394; H 0.415 -4.128 -0.721; C 1.403 1.514 -3.762; C 0.866 0.288 -3.027; C 0.423 -0.776 -4.029; N -0.139 0.647 -2.043; C -1.458 1.011 -2.538; C -2.485 -0.121 -2.466; C -1.994 2.250 -1.837; H 2.184 1.233 -4.473; H 1.824 2.233 -3.058; H 0.612 2.018 -4.324; H 1.691 -0.147 -2.458; H 1.254 -1.043 -4.687; H 0.092 -1.683 -3.521; H -0.394 -0.425 -4.664; H -1.341 1.273 -3.596; H -3.430 0.172 -2.930; H -2.702 -0.381 -1.425; H -2.120 -1.017 -2.966; H -2.978 2.527 -2.221; H -1.315 3.091 -1.972; H -2.101 2.078 -0.761"}}, {"species": "Bi(NiPr2)2", "name": "bis(diisopropylamido)bismuth", "formula": "C12H28BiN2", "spin": "doublet", "⟨S²⟩_in_ωB97M-V": 0.754, "starts_relaxed": {"by the learned potential": 52, "by DFT, until clearly higher": 3}, "in_PBE0-D3(BJ)": {"bonds_to_the_centre": [{"ligand": "NiPr2", "count": 2, "distances_Å": {"Bi–N": 2.131}, "bond_order": 0.92, "relaxed_force_constant_N_per_m": 221, "ligand's_intrinsic_charge_e": -0.31}], "angles_degrees": {"N–Bi–N": [91]}, "centre's_charge_e": {"intrinsic": 0.61, "Bader": 0.93}, "centre's_intrinsic_spin_population": 0.81, "dipole_moment_D": 0.21, "highest_filled_level_eV": -4.54, "orbital_gap_eV": 2.51, "zero_point_energy_kJ_per_mol": 1017.9, "entropy_at_298_K_J_per_mol_K": 635, "strongest_harmonic_infrared_bands_[cm⁻¹,km/mol]": [[1224, 178], [3045, 89], [3108, 116], [3117, 180], [3132, 138]], "atoms_Å": "Bi 0.000 0.000 0.000; C 4.010 -0.857 1.413; C 2.676 -0.134 1.575; C 2.806 1.039 2.543; N 2.097 0.238 0.293; C 2.830 1.185 -0.531; C 3.093 0.611 -1.918; C 2.156 2.550 -0.633; H 4.367 -1.220 2.380; H 4.781 -0.198 1.009; H 3.906 -1.710 0.742; H 1.976 -0.852 2.015; H 1.835 1.513 2.700; H 3.496 1.795 2.160; H 3.186 0.706 3.511; H 3.803 1.346 -0.054; H 3.638 -0.331 -1.844; H 3.670 1.303 -2.536; H 2.147 0.409 -2.428; H 2.773 3.256 -1.194; H 1.966 2.966 0.357; H 1.199 2.473 -1.161; C -2.363 -2.378 0.544; C -1.046 -2.644 1.269; C -1.139 -2.215 2.728; N 0.104 -2.036 0.620; C 1.064 -2.919 -0.024; C 0.471 -3.711 -1.186; C 1.749 -3.847 0.975; H -2.302 -2.686 -0.501; H -3.190 -2.913 1.017; H -2.614 -1.313 0.573; H -0.890 -3.729 1.256; H -0.221 -2.470 3.260; H -1.982 -2.691 3.233; H -1.272 -1.131 2.793; H 1.838 -2.262 -0.431; H -0.313 -4.392 -0.845; H 1.238 -4.314 -1.679; H 0.037 -3.036 -1.927; H 1.048 -4.565 1.407; H 2.194 -3.275 1.789; H 2.539 -4.420 0.484"}}, {"species": "NiPr2", "name": "diisopropylaminyl radical", "formula": "C6H14N", "smiles": "CC(C)[N]C(C)C", "spin": "doublet", "⟨S²⟩_in_ωB97M-V": 0.754}], "run_times": ["search over shapes, conformers and spins, with the learned potential OrbMol-v2, 3 runs (21 to 64 atoms): 61 to 1,385 s each on 4 vCPUs (AMD EPYC, Intel Xeon).", "PBE0-D3(BJ) relaxations and vibrations, in the DFT code (64 atoms): 1,120 s on 32 vCPUs (AMD EPYC).", "single points in four functionals, with PBE0's charges and bond orders, in the DFT code (64 atoms): 499 s on 32 vCPUs (AMD EPYC).", "PBE0-D3(BJ) relaxations and vibrations, in the DFT code (43 atoms): 5,474 s on 16 vCPUs (AMD EPYC).", "single points in four functionals, with PBE0's charges and bond orders, in the DFT code (43 atoms): 445 s on 16 vCPUs (AMD EPYC).", "PBE0-D3(BJ) relaxations and vibrations, in the DFT code (21 atoms): 71 s on 8 vCPUs (AMD EPYC).", "single points in four functionals, with PBE0's charges and bond orders, in the DFT code (21 atoms): 65 s on 8 vCPUs (AMD EPYC).", "PBE0 single points without and with spin–orbit coupling, in the DFT code (64 atoms): 59 s on 32 vCPUs (AMD EPYC).", "PBE0 single points without and with spin–orbit coupling, in the DFT code (43 atoms): 158 s on 16 vCPUs (AMD EPYC).", "PBE0 single points without and with spin–orbit coupling, in the DFT code (21 atoms): 93 s on 8 vCPUs (AMD EPYC).", "PBE0-D3(BJ) single points of the two unrelaxed fragments, in the DFT code (43 atoms): 37 s on 16 vCPUs (AMD EPYC)."]}